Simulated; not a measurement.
{"formula": "Sr2CrReO6", "space_group": "Fm-3m", "property": "relaxed structure and formation energy", "method": {"name": "r²SCAN+U (U = 1 eV on Cr)", "program": "dft", "known_error": "On oxides and halides with a U in our tests, it missed measured formation enthalpies by 0.03 eV per atom and volumes by 1% on average. Its competing phases and elements may have used any of our builds. Put on one zero, their energies agreed within 0.13 meV per atom in nine of ten, but about one magnetic run in fifty ended in another state."}, "notes": ["A learned potential took the relaxation's first steps, and DFT finished it. No distortion of lower symmetry was looked for, except any that an order of spins or orbitals brings, so the crystal may be unstable against one.", "The values with spin–orbit coupling rest on a further run, with no atom moved and the spins started along c. All the others leave it out.", "The hull is built from a list of measured and predicted phases of these elements, in the same method. Most of those were relaxed by a learned potential and then loosely by DFT, which in a few left the potential's cell as it was.", "The energies of the metals with a U, and of O₂, F₂ and Cl₂, each have a shift that is fitted to measured formation enthalpies.", "The states at the Fermi level are averaged over about 0.1 eV.", "The formation energy is relative to fcc Sr (ferromagnetic in r²SCAN, unlike the real metal; the moments lower that metal by about 8 meV per Sr atom), Cr's fitted energy, hcp Re and O₂'s fitted energy.", "The relaxed crystal is itself among the listed phases, one from the Materials Project.", "The magnetic orders were compared without spin–orbit coupling, which is strong on Re, and can change which is lowest.", "r²SCAN+U can choose the wrong magnetic order, or give one to a crystal that really has none."], "caution": "Some of these results are doubtful; see the notes after them.", "structure": {"cell": {"a": 7.818}, "sites": [["Sr", "8c", 0.25, 0.25, 0.25], ["Cr", "4a", 0, 0, 0], ["Re", "4b", 0.5, 0.5, 0.5], ["O", "24e", 0.2508, 0, 0]], "relaxed_in": "r²SCAN+U (U = 1 eV on Cr)", "before_relaxation": {"source": "a calculated one from the Materials Cloud three-dimensional crystals database, as copied in the data set Massive Atomic Diversity", "space_group": "Fm-3m", "cell": {"a": 7.744}, "sites": [["Sr", "8c", 0.25, 0.25, 0.25], ["Cr", "4a", 0, 0, 0], ["Re", "4b", 0.5, 0.5, 0.5], ["O", "24e", 0.2491, 0, 0]]}}, "values": {"formation_energy_eV_per_atom": -2.651, "energy_above_hull_meV_per_atom": 0, "band_gap_eV": 0.0, "states_at_fermi_level_per_eV_per_atom": 0.26, "unenhanced_sommerfeld_coefficient_mJ_per_K2_per_mol_of_atoms": 0.61, "density_g_per_cm3": 7.08, "volume_Å3_per_atom": 11.95, "magnetic_order": "ferrimagnetic", "kind_of_order_is_decided_in_this_method": true, "net_moment_μB_per_formula_unit": 1.0, "formation_energy_with_spin_orbit_eV_per_atom": -2.647, "band_gap_with_spin_orbit_eV": 0.0, "states_at_fermi_level_with_spin_orbit_per_eV_per_atom": 0.27, "dimensions_of_bonding": 3, "is_polar": false, "nearest_neighbours_Å": {"Re–O": 1.95, "Cr–O": 1.96, "Sr–O": 2.76}, "neighbours": {"Sr": "12 O at 2.76 Å [SrO₁₂ cuboctahedron]", "Cr": "6 O at 1.96 Å [CrO₆ octahedron]", "Re": "6 O at 1.95 Å [ReO₆ octahedron]", "O": "1 Re at 1.95 Å, 1 Cr at 1.96 Å (Re–O–Cr 180°) and 4 Sr at 2.76 Å"}, "shortest_distances_of_other_pairs_Å": {"Sr–Cr": 3.39, "Sr–Re": 3.39, "Sr–Sr": 3.91, "Cr–Re": 3.91}, "lowest_mixture_of_other_formulas": [{"formula": "SrCr2O4", "space_group": "Pmmn", "share_of_atoms": 0.35, "formation_energy_eV_per_atom": -2.66, "structure_is_from": "the Materials Project"}, {"formula": "SrReO3", "space_group": "C2/m", "share_of_atoms": 0.333, "formation_energy_eV_per_atom": -2.464, "structure_is_by_analogy": true}, {"formula": "Sr5Re2O12", "space_group": "R-3c", "share_of_atoms": 0.317, "formation_energy_eV_per_atom": -2.775, "structure_is_from": "the Materials Project"}], "energy_above_that_mixture_meV_per_atom": -20}, "measured": ["Measured on Sr2CrReO6 (Fm-3m): band gap 0.21 eV (film, optical absorption and electrical transport).", "Measured on Sr2CrReO6 (Fm-3m): saturation moment per atom 0.129 μB (film, magnetometry)."], "notes_on_the_results": {"notes": ["Through its 12 O, Sr shares faces with 6 Sr, 4 Cr and 4 Re, and corners with 12 Sr. Through its 6 O, Cr shares faces with 8 Sr, and corners with 6 Re. Through its 6 O, Re shares faces with 8 Sr, and corners with 6 Cr.", "Another structure of this formula, one from our own calculations in space group I4/m, is level with the crystal, and has nearly the same volume.", "Occupations of the d shells' natural orbitals, out of 1 for each spin, with U = 1 eV on Cr: Cr, majority 0.97 × 3, 0.28 × 2 and minority 0.23 × 2, 0.15 × 3.", "The electrons with a U may settle in several states, and this is the lowest that a search found in this cell.", "Its electrons could fill whole bands, but these overlap the next by at least 1.63 eV.", "The crystal comes out as a metal with its U, which suits insulators: a U favours moments, and an order of charges or orbitals that would open a gap can be missed."]}, "run_times": {"relaxation_and_ground_state": ["r²SCAN+U single point, 10 runs: from 7 s (10 atoms, 6×6×6 k-mesh, light settings) to 26 s (20 atoms, 108 k-points, spin-polarised, light settings) on 4 vCPUs (AMD EPYC), summing to 2.2 min.", "r²SCAN+U single point (40 atoms, 54 k-points, spin-polarised, light settings): 17 s on 16 vCPUs (AMD EPYC).", "r²SCAN+U search for the lowest filling of the orbitals, 2 runs (10 atoms, 3×3×3 k-mesh, spin-polarised, light settings): 5 to 7 s each on 4 vCPUs (AMD EPYC).", "r²SCAN+U single point (10 atoms, 4×4×4 k-mesh, spin-polarised): 11 s on 4 vCPUs (AMD EPYC).", "r²SCAN+U relaxation (10 atoms, 7×7×7 k-mesh, spin-polarised, 5 steps): 7 s on 16 vCPUs (AMD EPYC).", "r²SCAN+U single point with band energies (10 atoms, 9×9×9 k-mesh, bands at 72 k-points, spin-polarised): 14 s on 16 vCPUs (AMD EPYC).", "r²SCAN+U single point with band energies (10 atoms, 9×9×9 k-mesh, bands at 15 k-points, spin-polarised): 14 s on 4 vCPUs (AMD EPYC).", "r²SCAN+U single point with density of states (10 atoms, 6×6×6 k-mesh, 12×12×12 k-mesh for the density of states, spin-polarised): 17 s on 4 vCPUs (AMD EPYC).", "r²SCAN+U+SOC single point with density of states (10 atoms, 6×6×6 k-mesh, 12×12×12 k-mesh for the density of states): 69 s on 16 vCPUs (AMD EPYC).", "Together these used 41 vCPU-minutes."]}}